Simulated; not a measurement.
{"what": "Modifying a surface, as before an etch: added Cl, on bare Al(111)", "coverage": "3 Cl atoms in the cell, which is 3.6 per nm², or 1/4 for each (1×1) cell of the unreconstructed face", "series": "The coverage changes, through 1, 3, 4, 6, 9 and 12 in the cell.", "method": "Plane-wave PAW DFT in our DFT code, with a smooth cutoff centred on 570 eV, a shifted 4×4 mesh, a dipole correction, and Gaussian smearing of 0.2 eV, extrapolated to zero. Slabs and gases were relaxed in r²SCAN+rVV10. RPBE and rev-vdW-DF2 are single points on the r²SCAN+rVV10 structures and lattice, and of those only rev-vdW-DF2 has dispersion. The cell keeps the untreated lattice, so a modified layer can be strained. Energies have no zero-point, thermal or spin–orbit terms, and none is a barrier. Each slab's energy had a search for lower electronic states, spin-polarised ones included. Each gas is the lowest of a few shapes, in each functional's own lowest spin, which needn't be the measured ground state.", "starting_surface": "Al₆₀, over 82.7 Å². The slab was cut from the bulk crystal, with 5 atomic layers. The lowest 2 are held at the bulk's places.", "search": "Basin hopping with short anneals, on the learned potentials PET-MAD-XS and PET-MAD-S (1.6), which have no spin, tried 6,577 structures, with the added atoms on the surface, in its bonds and beneath it. The lowest structures at a lower coverage (repeated at other sites) and with other added elements were also tried here, first on a learned potential. The surface's own atoms could move, but none was added or lost. A structure didn't count if a molecule had come off, if two like added atoms had bonded, if one lay among the held atoms, or if it stood over 6 Å above the starting top. DFT calculated 16 of them and relaxed 8, with PET-MAD-S choosing the optimiser's steps. DFT ranked them without spin, apart from the few that had a search for lower states. The lowest in this cell needn't be the real surface's form, nor one that it can reach.", "known_errors": "This kind's check against measurements passed for structures, and missed for energies and levels. In r²SCAN+rVV10, 25 bond lengths of adatoms on metals, Si and Ge were off by a mean 1.3% (0.03 Å), and the commonest site was right in all 30 layers, though for I on Ni(100) the lowest structure was a rebuilt one, and not the measured overlayer. It overbound H, O, Cl and I on metals by a mean 12% of the bond to the free atom (0.41 eV in 14 cases, against a mark of 8%), and by 28% in the four with a halogen. On those 14, rev-vdW-DF2 erred by 12% and RPBE by 5%. They take the lowest calculated coverage, which can be below the measured one. In r²SCAN+rVV10, eight changes of a work function, ionisation energy or electron affinity were off by a mean 38% (0.51 eV, against a mark of 25%), and 11 of 12 measured signs were right. The largest error was 87% (2.6 eV), for O on diamond, where the search found a rebuilt layer that the real surface needn't have. Against nine measured enthalpies of reactions among main-group gases, the bare electronic energies were off by a mean 2% (0.16 eV) in r²SCAN+rVV10, 8% in RPBE, 5% in rev-vdW-DF2 and 2% in HSE06. Against four of tungsten's fluorides, which also lack spin–orbit coupling, r²SCAN+rVV10 overbound by a mean 7% (0.9 eV). Removal energies haven't been checked against measurements, and aren't etch rates. They can jump by several eV between coverages, with how well the hole heals. Of about 1,600 whose remaining atoms another calculation also reached, a fifth were over 10% lower with the rest in its lowest known form. RPBE's removal energies can be far below the others'. In one test each on Si, TiN and HfO₂, relaxing the slabs in RPBE at its own volume raised them by 1, 5 and 19% (up to 0.65 eV), which closed under a fifth of that difference. A second search, twice as hard and from another seed, ended over 0.05 eV a cell above or below the first in 3 of 78 plain overlayers, and in 33 of 76 rebuilt layers. Those 33 differed by a median 3% of the mean reaction energy (0.04 eV), and four by over 10%. On the same structures and one k-point, VASP differed from our DFT code by a mean 0.7% in both 173 reaction energies (0.01 eV) and 100 removal energies (0.03 eV). Lower structures can still have been missed. A rebuilt layer's shift of levels depends on the structure that its search ended in, which all the methods share. In 76 such layers a second search moved it by a mean 22% (0.24 eV) in r²SCAN+rVV10, and by up to 2 eV, with a change of sign. It moved 78 plain overlayers' shifts by a mean 4%, and seven of those by 0.05 to 0.5 eV.", "lowest_structure_in_r²SCAN+rVV10": "Back bonds broken in the cell: 7. Added atoms that lie beneath a neighbour: 0. Atoms other than H, N, O, S and halogens that lie over 1.2 Å from the starting places that they best match: 1 Al (up to 2.4 Å; 1 lifted by over 1.5 Å, and at most 2.0).", "reaction_energies_eV (negative is downhill)": [{"reaction": "1/2 Cl₂(g) → Cl(surface)", "mean_from_the_starting_surface": {"r²SCAN+rVV10": -2.19, "RPBE": -1.79, "rev-vdW-DF2": -2.1}, "methods_on_its_sign": "they agree", "mean_from_1_to_3_in_the_cell": {"r²SCAN+rVV10": -2.18, "RPBE": -1.75, "rev-vdW-DF2": -2.08}}, {"reaction": "Cl(g) → Cl(surface)", "mean_from_the_starting_surface": {"r²SCAN+rVV10": -3.5, "RPBE": -3.09, "rev-vdW-DF2": -3.51}, "methods_on_its_sign": "they agree"}, {"reaction": "HCl(g) → Cl(surface) + 1/2 H₂(g)", "mean_from_the_starting_surface": {"r²SCAN+rVV10": -1.23, "RPBE": -0.89, "rev-vdW-DF2": -1.24}, "methods_on_its_sign": "they agree"}], "taking_off_an_atom": {"about": "The energy to take one atom of the surface into the gas, alone or with ligands from within 5 Å. PET-MAD-S ranked up to 12 unlike atoms that have enough within that reach, mostly with only their own and the nearest others, and DFT relaxed what the easiest of those left behind. That had no further search, so each value is an upper bound on its reaction's energy in this cell. A lone atom was taken from a modified site. Bonds and moves are net changes, since a like atom can drop into the hole. Only these products were tried.", "from_this_surface": [{"leaves_as": "AlCl(g)", "its_unpaired_electrons_in_r²SCAN+rVV10": 0, "energy_eV": {"r²SCAN+rVV10": 2.06, "RPBE": 1.47, "rev-vdW-DF2": 1.75}, "methods_on_the_sign": "they agree", "bonds_cut": {"Al–Al": 2, "Al–Cl": 2}, "net_bonds_gained_by_the_rest": {"Al–Cl": 2}, "its_ligands": "It had 1 of its 1 ligand already.", "atoms_tried": 7, "largest_move_of_the_rest_Å": 1.03}, {"leaves_as": "AlCl₃(g)", "its_unpaired_electrons_in_r²SCAN+rVV10": 0, "energy_eV": {"r²SCAN+rVV10": 1.24, "RPBE": 0.35, "rev-vdW-DF2": 1.2}, "methods_on_the_sign": "they agree", "bonds_cut": {"Al–Al": 9, "Al–Cl": 5}, "net_bonds_gained_by_the_rest": {"Al–Al": 7}, "its_ligands": "It had none of its 3 ligands, and took 3 from other atoms.", "atoms_tried": 2, "largest_move_of_the_rest_Å": 2.46}], "from_the_starting_surface": [{"leaves_as": "Al(g)", "its_unpaired_electrons_in_r²SCAN+rVV10": 1, "energy_eV": {"r²SCAN+rVV10": 4.39, "RPBE": 3.73, "rev-vdW-DF2": 3.83}, "methods_on_the_sign": "they agree", "bonds_cut": {"Al–Al": 9}, "atoms_tried": 1, "largest_move_of_the_rest_Å": 0.04}]}, "the_modified_layer": {"about": "All in r²SCAN+rVV10, as means over each group. For the surface's own atoms, two numbers are the values before and after the modification. Bonds are judged by distance. A back bond joins two of the starting surface's atoms, other than H and terminal groups, and counts as broken once it's 25% longer or another atom has gone into it. ICOHP (more negative for a stronger covalent bond, and not a bond energy) and the bond order ICOBI come from our DFT code's own, still provisional projection, and compare only between bonds of the same elements. Bader's charges are left out where their basins are in doubt. Löwdin's depend on the projection, and show only trends.", "added_atoms": [{"atoms": "2 Cl, bonded to 2 Al", "height_over_those_Å": 1.29, "Bader_charge_e": -0.88, "Löwdin_charge_e": -0.18, "Cl–Al": {"length_Å": 2.39, "range_Å": [2.28, 2.5], "ICOHP_eV": -3.98, "ICOBI": 0.49}}, {"atoms": "1 Cl, bonded to 1 Al", "height_over_those_Å": 1.65, "Bader_charge_e": -0.83, "Löwdin_charge_e": -0.3, "Cl–Al": {"length_Å": 2.114, "ICOHP_eV": -6.99, "ICOBI": 0.89}}], "lowest_and_highest_added_atom_over_the_starting_top_Å": [2.34, 3.66], "mean_distance_to_the_nearest_like_added_atom_Å": {"Cl": 3.47}, "the_surface's_atoms": [{"atoms": "2 Al, bonded to 1 Cl of the added atoms", "rise_Å": 0.1, "Bader_charge_e": [0.01, 0.38], "change_of_Löwdin_charge_e": 0.12, "back_bonds_an_atom": {"before": 9.0, "kept": 8.0, "broken": 1.0}, "kept_back_bonds": {"to": "Al", "length_Å": [2.835, 2.875], "ICOHP_eV": [-1.94, -1.9], "ICOBI": [0.3, 0.292]}}, {"atoms": "1 lifted Al, bonded to 3 Cl of the added atoms", "rise_Å": 2.01, "Bader_charge_e": [0.01, 1.58], "change_of_Löwdin_charge_e": 0.6, "back_bonds_an_atom": {"before": 9.0, "kept": 2.0, "broken": 7.0}, "kept_back_bonds": {"to": "Al", "length_Å": [2.82, 2.772], "ICOHP_eV": [-2.21, -2.63], "ICOBI": [0.341, 0.4]}}], "broken_back_bonds_in_the_cell": 7}, "levels_eV": {"work_function_before_and_after": {"r²SCAN+rVV10": [4.19, 5.01], "RPBE": [4.02, 4.86], "rev-vdW-DF2": [4.24, 5.09]}, "its_change": {"r²SCAN+rVV10": 0.82, "RPBE": 0.84, "rev-vdW-DF2": 0.85}}, "other_structures": {"others_that_r²SCAN+rVV10_relaxed_to_within_0.01_to_0.2_eV_a_cell": 5, "some_with_other_sites_or_bonds (which needn't be the next lowest)": [{"r²SCAN+rVV10_energy_above_this_one_eV_a_cell": 0.06, "added_atoms": "2 Cl bonded to 1 Al; 1 Cl bonded to 2 Al. Broken bonds of the surface's own: 7."}, {"r²SCAN+rVV10_energy_above_this_one_eV_a_cell": 0.07, "added_atoms": "2 Cl bonded to 1 Al; 1 Cl bonded to 2 Al. Broken bonds of the surface's own: 0."}]}, "structure": {"about": "Relaxed in r²SCAN+rVV10, in Cartesian Å, and without its 36 deepest atoms.", "cell": [[9.77, 0.0, 0.0], [-4.885, 8.461, 0.0], [0.0, 0.0, 29.0]], "added": ["Cl 7.84 0.49 14.96", "Cl 4.96 2.03 13.64", "Cl -1.84 3.76 13.63"], "others": ["Al 7.18 1.63 13.31", "Al 4.11 1.38 11.39", "Al -0.81 4.19 11.39", "Al 1.66 0.01 11.28", "Al 1.67 2.81 11.28", "Al 1.60 5.62 11.27", "Al -0.82 7.01 11.27", "Al 4.07 7.05 11.24", "Al -0.77 1.35 11.23", "Al 1.65 8.40 11.22", "Al 4.05 4.30 11.18", "Al 6.47 5.70 11.17", "Al 8.12 2.83 9.03", "Al 5.70 1.42 9.02", "Al 5.72 4.20 8.93", "Al 0.81 4.22 8.93", "Al 8.13 0.00 8.93", "Al 3.28 2.80 8.93", "Al -1.62 8.45 8.92", "Al 0.84 1.40 8.92", "Al -1.62 5.62 8.92", "Al 0.80 7.02 8.92", "Al 3.24 5.63 8.90", "Al -4.06 7.06 8.90"]}, "run_times": ["r²SCAN+rVV10 relaxation of the starting surface in our DFT code, with other functionals' single points (60 atoms): 284 s on 16 vCPUs (AMD EPYC).", "r²SCAN+rVV10 relaxations of a gas in our DFT code, with other functionals' single points, 7 runs (1 to 4 atoms): 29 to 1,029 s each on 8 vCPUs (AMD EPYC).", "relaxations with the treatment undone, on the learned potential PET-MAD-S (1.6): 31 s on 32 vCPUs (Intel Xeon).", "r²SCAN+rVV10 relaxations of the surfaces that products leave behind, in our DFT code, with other functionals' single points, 2 runs (59 to 61 atoms): 225 to 643 s each on 32 vCPUs (AMD EPYC, Intel Xeon).", "basin hopping on the learned potentials PET-MAD-XS and PET-MAD-S (1.6), 2 runs (63 atoms): 543 to 638 s each on 16 vCPUs (AMD EPYC).", "r²SCAN+rVV10 relaxations of a coverage's candidates in our DFT code, with other functionals' single points (63 atoms): 2,109 s on 32 vCPUs (Intel Xeon).", "relaxations with a learned potential, and not DFT, 2 runs (63 atoms): 1 s each on one shared H100."]}